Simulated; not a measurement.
{"formula": "SrPu4S8", "space_group": "C2/m", "property": "Bader charges", "method": {"name": "r²SCAN+rVV10, with Bader's analysis of the density", "program": "our DFT code", "known_error": "In our tests on over 100 crystals, our DFT code's and VASP's mean charges of an element differed by 0.01 e in the median, and by about 0.3 e at most, in perchlorates, where our DFT code's match a calculation with all the electrons."}, "notes": ["Sites are numbered by element in the order of the structure's list, and are given only where an element's atoms differ by 0.05 e or more.", "A Bader charge is not an oxidation state: in a salt it's usually smaller, and in an alloy it also counts how the atoms share the space.", "Our own script averages the atoms' charges, and gives any maximum of the density on a bond between two like atoms of a non-metal or metalloid to those atoms.", "Electrons between the atoms, as in an electride, count as an atom's unless the density has a maximum there.", "The values leave out spin–orbit coupling.", "The remaining notes are on the crystal's structure and ground state.", "A partly filled 5f shell has several states in r²SCAN, and a calculation can end in one that is up to 0.1 eV per atom above the lowest, with another gap and another ranking of the magnetic orders.", "r²SCAN puts the filled 5f levels of plutonium too high and the empty ones too low, which can close a gap, and then makes its magnetic order unreliable.", "r²SCAN+rVV10 can give a metal moments that are too large, or that the real one lacks, and can choose the wrong order."], "caution": "The crystal's structure or ground state is in some doubt; see the notes after the results.", "values": {"mean_charges_e": {"Sr": 1.58, "Pu": 1.91, "S": -1.15}, "charges_of_unlike_sites_e": {"S1": -1.18, "S2": -1.09, "S3": -1.18}, "mean_basin_volumes_Å3": {"Sr": 20.3, "Pu": 19.9, "S": 34.5}}, "structure": {"cell": {"a": 13.938, "b": 8.111, "c": 9.675, "beta": 134.66}, "sites": [["Sr", "2a", 0, 0, 0], ["Pu", "4h", 0, 0.255, 0.5], ["Pu", "4i", 0.2752, 0, 0.5472], ["S", "4i", 0, 0, 0.311], ["S", "4i", 0.4683, 0, 0.2787], ["S", "8j", 0.2299, 0.2294, 0.2939]], "relaxed_in": "r²SCAN+rVV10", "starting_structure": "a calculated one from the Alexandria database"}, "ground_state": {"method": "r²SCAN+rVV10", "program": "our DFT code", "energy_above_hull_meV_per_atom": 114, "magnetic_order": "ferromagnetic", "kind_of_order_is_decided_in_this_method": false}, "notes_on_the_results": {"notes": ["The basins leave out 3% of the cell, where the density is under 0.001 electrons per bohr³.", "The remaining notes are on the crystal's structure and ground state.", "The ground state's moments on plutonium are the spins alone, without the orbital moments that spin–orbit coupling brings. The real moments on plutonium, and their order, may be quite different, or they may vanish.", "The magnetic order is undecided, since the lowest states are too close to rank with confidence.", "A distortion to a lower symmetry shifts atoms by up to 0.01 Å, which is averaged out in the structure that is given."]}, "run_times": {"this_property": ["Our DFT code, r²SCAN+rVV10 single point with Bader charges, with its SCF unconverged (52 atoms, 64 k-points, spin-polarised): 40 min on 16 vCPUs (Intel Xeon).", "Our DFT code, r²SCAN+rVV10 single point with Bader charges (52 atoms, 64 k-points, spin-polarised): 2.2 h on 32 vCPUs (Intel Xeon).", "Together these used 79 vCPU-hours."]}}